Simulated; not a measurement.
{"material": "amorphous Al₇₈P₁₂Si₁₀ oxide", "nominal_atomic_percent": {"Al": 29.21, "O": 62.55, "P": 4.49, "Si": 3.75}, "how_its_cells_were_made": "The learned potential PET-MAD-S 1.6 cooled 6 melts of about 101 atoms (starting temperature 3100 to 3700 K) at 68 to 80 K/ps, with its pressure corrected to DFT's, to 45% of their starting temperature, and then to 300 K in a few ps. VASP, in r²SCAN+rVV10 without spin, then relaxed each glass's atoms and volume at 0 K. Springs kept the hot anions from pairing. So fast a quench leaves more disorder than a real glass has, and the composition may really crystallise or unmix.", "cell": "Number 1 of 6. One cell's values scatter about the glass's.", "atoms_in_the_cell": {"Al": 30, "O": 63, "P": 4, "Si": 4}, "structure": {"method": "A learned potential's quench, last relaxed in r²SCAN+rVV10 by our DFT code.", "cubic_cell_side_angstrom": 10.612, "positions_angstrom": {"Al": [[3.01, 6.61, 10.43], [6.97, 3.66, 8.94], [9.34, 3.86, 10.3], [2.11, 5.34, 2.73], [3.72, 7.68, 7.57], [9.87, 2.64, 7.88], [3.85, 9.25, 5.4], [0.57, 2.88, 2.34], [2.45, 9.61, 3.14], [5.27, 1.33, 7.24], [9.28, 8.75, 5.0], [3.1, 4.05, 0.39], [9.67, 5.47, 1.77], [6.96, 6.12, 7.02], [4.78, 6.3, 4.71], [10.22, 6.55, 6.98], [10.5, 6.82, 9.69], [6.22, 4.52, 0.94], [7.28, 7.32, 2.77], [8.16, 5.77, 4.7], [1.0, 7.94, 1.47], [8.27, 8.58, 8.3], [1.68, 7.11, 5.3], [4.41, 8.08, 2.42], [4.56, 2.11, 9.84], [1.25, 1.66, 10.19], [10.45, 0.26, 2.28], [8.67, 1.13, 4.01], [2.01, 5.21, 7.94], [5.95, 6.62, 9.44]], "O": [[2.25, 0.59, 3.94], [2.82, 2.44, 10.19], [9.9, 3.76, 1.44], [6.25, 6.2, 0.45], [3.23, 4.12, 7.24], [3.18, 9.34, 7.44], [9.03, 1.02, 7.93], [7.19, 1.52, 3.18], [4.55, 1.91, 3.49], [4.34, 0.39, 5.71], [0.93, 3.95, 3.83], [2.23, 8.76, 4.88], [0.57, 6.33, 2.25], [6.65, 0.21, 7.32], [4.3, 9.3, 3.68], [8.63, 3.73, 8.43], [4.61, 7.67, 6.01], [2.92, 2.58, 5.4], [2.72, 8.07, 2.01], [3.21, 10.59, 1.64], [0.77, 9.41, 2.44], [5.09, 8.97, 1.04], [2.37, 6.74, 7.06], [3.38, 5.73, 1.3], [9.11, 4.31, 4.68], [2.82, 6.31, 4.09], [8.11, 7.62, 4.35], [8.56, 9.53, 6.68], [3.93, 1.03, 8.34], [6.83, 7.56, 8.14], [4.26, 7.16, 9.18], [0.66, 5.5, 5.81], [0.35, 5.63, 8.35], [9.75, 7.72, 8.36], [9.53, 5.66, 10.59], [6.25, 5.18, 8.36], [5.55, 6.98, 3.17], [10.1, 1.73, 3.28], [1.45, 7.4, 10.38], [3.51, 9.68, 9.95], [10.58, 7.81, 5.69], [4.26, 4.62, 4.97], [8.04, 9.29, 9.87], [5.21, 2.82, 6.28], [4.86, 3.66, 0.17], [0.08, 3.02, 6.4], [9.91, 8.18, 0.53], [0.01, 2.75, 9.51], [6.08, 3.93, 2.59], [7.69, 8.54, 1.63], [2.05, 3.78, 1.78], [5.91, 2.34, 8.67], [0.78, 1.4, 1.24], [9.26, 10.1, 3.95], [8.6, 6.11, 6.51], [7.53, 3.73, 0.03], [1.44, 0.35, 8.99], [6.44, 5.79, 5.38], [8.21, 5.82, 2.7], [9.13, 10.51, 1.13], [8.14, 1.31, 5.66], [2.62, 5.09, 9.59], [5.13, 0.76, 0.26]], "P": [[8.1, 0.43, 6.89], [8.68, 9.15, 0.65], [4.24, 10.19, 0.64], [3.92, 3.6, 6.0]], "Si": [[3.5, 1.29, 4.57], [0.03, 4.1, 5.18], [2.89, 10.42, 8.62], [5.96, 2.46, 3.08]]}}, "density": {"method": "The volume that VASP's r²SCAN+rVV10 gave after the learned potential's quench.", "known_error": "It was 4% from the measured density (root mean square) in 45 oxide glasses and dense films.", "g_per_cm3": 2.85}, "thermal_conductivity": {"method": "Calculated by the harmonic theory of Allen and Feldman, in r²SCAN+rVV10 without spin, by our plane-wave PAW DFT code. That relaxed the cell's atoms again at its volume, to 0.003 eV/Å, and found its force constants by perturbation theory, at 500 eV and Γ. They were interpolated to 4×4×4 wavevectors, with the long-ranged forces of the Born charges. A mode's diffusivity sums its couplings to the others by the heat flux, and we gave that sum's delta function a Gaussian's standard deviation of 1.5 meV, which is four spacings of the lower half of the modes. The modes have Bose–Einstein statistics, and the structure is frozen at every temperature. Anharmonicity, the long free paths of sound waves, any electrons' heat and a film's interfaces are left out.", "known_error": "It usually reads low, and it failed its check on films. For about 55 bulk oxide glasses at room temperature, it gave a median 0.8 of the measured value, and 0.65 to 1.1 for eight in ten. About a quarter of those were measured as diffusivities, which we multiplied by our own heat capacities. For 19 oxide and nitride films the median was 0.8 too, but that range was 0.5 to 1.6, and it predicted the changes between one laboratory's films no better than assuming none. In–Zn and In–Ga–Zn oxides read 0.45 to 0.75, and no oxide of Hf or Zr could be checked. Other temperatures are nearly unchecked, and the cold values can be much lower still, as Si₃N₄'s was at 100 K.", "at_300_k_w_per_m_k": 1.14, "along_x_y_and_z_at_300_k_w_per_m_k": [1.04, 1.12, 1.25], "by_temperature_w_per_m_k": {"100 K": 0.451, "150 K": 0.697, "200 K": 0.889, "250 K": 1.03, "300 K": 1.14, "400 K": 1.27, "500 K": 1.35, "600 K": 1.4}}, "dielectric_response": {"method": "Perturbation theory in r²SCAN+rVV10 by our DFT code, on a shifted 2×2×2 mesh, with the ions' part from the harmonic modes at Γ. One soft mode can dominate that part in a cell.", "known_error": "These weren't themselves checked against measurements. In 356 oxide cells both constants were a median 2% above those of a method in VASP, whose static constant erred by about 25% against measured oxides. That one was 1.6 to 1.8 times too high for five of nine films with much La or Zr, and only 0.4 to 0.6 of the four highest measured constants, those of Nb₂O₅, SrTa₂O₆, LaLuO₃ and a bismuth borate.", "electronic_dielectric_constant": 2.58, "static_dielectric_constant": 6.39, "mean_born_charges_e": {"Al": 2.74, "O": -1.72, "P": 3.47, "Si": 3.1}}, "run_times": ["r²SCAN+rVV10 relaxation, perturbation theory with a field and Allen–Feldman sums in our DFT code (101 atoms): 323 s on 16 vCPUs (AMD EPYC)."]}